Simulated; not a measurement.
{"material": "amorphous SiO₂/largely crystalline HfO₂ with an oxide layer of 75% Ba and 25% Ag", "family": "dipole layers between amorphous silica and largely crystalline hafnia", "design": {"dopant": "Ba", "codopant": "Ag", "share": 25}, "added_cations_1e14_per_cm2": {"Ag": 1.81, "Ba": 5.44}, "method": "Learned potentials made this structure. NEP89 quenched the two films, and PET-MAD relaxed them, and then, with every mass set to 25 u, melted the middle of the stack at 5000 K, held it at 3200 K for 4.5 ps, cooled it to 1400 K in 9 ps and then to 100 K, and relaxed it. r²SCAN at 500 eV (PAW, Γ point, dipole correction) then relaxed it for up to 12 steps, towards 0.12 eV/Å. Atoms tagged 0 stayed where the potentials put them, and those tagged 2 moved as one body. The undoped stacks' and crystalline oxides' values were calculated beforehand in the DFT code, with the same PAW files. A threshold shift is the vacuum step of a blank, which is the same stack with a layer of HfO₂, less this stack's.", "check_against_measurements": "This method missed its check: for six elements, differences between mean shifts were 0.32 V off, where 0.25 was allowed and predicting no change gives 0.44. That supports a large change's direction, and not its size. The other quantities are unchecked. No measured shift was compared for Ag. No measured shift was compared for Ba.", "limits": "There is no silicon channel, gate metal or fixed charge, and the layer was put at the interface by hand. The potentials have no explicit long-range electrostatics. PET-MAD's energies favour large dipoles more than r²SCAN's do, so it probably exaggerates differences between layers. The slab's free faces can set its gap. The melt's height is fixed by an assumed volume for each oxide, which the added thickness mostly repeats.", "note": "This is one small glass. Its step scatters from glass to glass by 0.6 to 1.2 V, depending on the layer, so only the mean of many is a prediction. A state's shares are as the DFT code divides it among the atoms, and another division would give other shares.", "zero_of_the_shifts": "The blank only adds HfO₂ to HfO₂, which should shift nothing, yet its vacuum step lies 0.26 ± 0.05 V from that of the stack with no layer, for an unknown cause. So the zero of these shifts is unsure by about that much, and those from the blank were mostly more negative than the measured ones.", "threshold_shift_of_all_cells_V": {"mean": -1.365, "standard_error": 0.095, "cells": 126, "mean_from_the_stack_with_no_layer": -1.102}, "r2SCAN": {"vacuum_step_hafnia_less_silica_eV": 0.776, "slab_gap_eV": 3.547, "highest_filled_state_shares": {"Si": 0.0, "O": 0.52, "Hf": 0.04, "Ba": 0.0, "Ag": 0.44}, "lowest_empty_state_shares": {"Si": 0.02, "O": 0.51, "Hf": 0.22, "Ba": 0.03, "Ag": 0.22}, "threshold_shift_V": -1.172, "largest_force_left_eV_per_angstrom": 0.101, "dopants": {"Ag": {"effective_coordination_number": 2.76, "oxygen_bond_angstrom": 2.251, "share_of_its_oxygens_on_Si": 0.17, "share_of_its_oxygens_on_Hf": 1.0}, "Ba": {"effective_coordination_number": 5.19, "oxygen_bond_angstrom": 2.675, "share_of_its_oxygens_on_Si": 0.54, "share_of_its_oxygens_on_Hf": 0.58}}, "Si_O_Si_bridges": 43, "oxygens_on_one_Si": 10, "O_O_bonds": 0}, "structure_from_the_learned_potentials": {"cell_angstrom": [10.5, 10.5, 30.0], "elements": "Si O O Si Si Si Si O O Si Si O Si O O O O O O Si O O Si O O O O Si O Si O Si O O O O O O Si O O O Si O Si O Si Si O Si O Si Si O O Si O O O O O O O Si O Si O O O O O O O O O O Hf O O O O O O Hf Hf O Hf Hf Hf Hf O Hf O O Hf Hf Hf O O O O O O Hf Hf O O O O O O O Hf O O Hf O O O O O Hf O Hf O O O O O O O Hf O Hf O Hf Hf O O O Hf O Hf Hf Ba Ba Ba Ag Ba O Ag O Ba O O O O O Ba", "tags": "111001111100101010001101100110101000101010111000011100101001101101110101111211211211111112111211211121221121112122111221211122121221121121112211111111111111111", "positions_angstrom": [[6.184, 2.055, 16.978], [4.092, 4.492, 10.369], [2.25, 10.399, 11.446], [3.596, 3.694, 6.432], [5.059, 10.08, 8.251], [7.46, 5.082, 11.873], [1.892, 6.206, 12.397], [9.222, 2.973, 16.146], [8.933, 1.107, 11.286], [1.489, 9.379, 12.457], [6.963, 6.134, 8.019], [6.933, 4.547, 8.309], [9.56, 10.171, 10.834], [4.485, 0.013, 5.041], [4.301, 7.188, 10.473], [4.47, 0.942, 7.555], [4.291, 9.137, 12.422], [0.477, 1.61, 7.698], [4.698, 9.013, 7.104], [1.615, 8.083, 6.89], [3.517, 5.88, 12.567], [10.195, 5.771, 9.174], [4.222, 6.594, 6.384], [9.978, 3.675, 10.823], [7.492, 3.863, 10.767], [10.227, 4.294, 7.041], [6.672, 10.283, 8.418], [4.756, 8.686, 10.989], [0.989, 2.022, 11.925], [5.058, 1.201, 6.038], [7.829, 4.871, 13.422], [3.952, 9.093, 5.64], [10.387, 0.056, 9.547], [4.401, 7.62, 5.104], [2.312, 8.982, 5.681], [0.42, 6.954, 6.818], [1.673, 7.788, 12.103], [8.428, 6.353, 7.316], [4.153, 3.145, 9.475], [5.656, 6.439, 7.127], [10.352, 9.581, 12.113], [4.059, 3.789, 7.979], [2.519, 1.515, 11.617], [3.156, 2.062, 10.169], [7.108, 3.248, 9.258], [4.502, 2.638, 5.587], [7.608, 0.792, 7.519], [0.862, 3.185, 7.516], [8.03, 2.126, 8.39], [7.606, 7.75, 10.577], [1.494, 9.667, 14.014], [0.511, 4.638, 10.029], [9.959, 5.845, 7.557], [2.048, 3.235, 6.415], [8.651, 8.926, 10.337], [10.395, 0.1, 7.952], [6.932, 7.107, 9.283], [1.39, 3.783, 8.942], [3.802, 5.15, 5.783], [4.538, 9.685, 9.72], [3.51, 1.939, 12.812], [8.996, 0.065, 7.09], [1.239, 5.646, 13.713], [4.439, 5.766, 11.22], [0.916, 9.347, 7.691], [9.896, 2.402, 11.878], [5.679, 2.527, 9.588], [6.396, 8.513, 11.336], [6.688, 1.162, 6.203], [1.477, 5.411, 11.045], [2.917, 7.122, 7.299], [8.234, 6.509, 11.463], [1.325, 4.026, 20.423], [9.258, 10.169, 20.263], [6.552, 3.067, 20.341], [6.78, 0.341, 24.959], [5.482, 6.446, 17.318], [7.138, 0.72, 17.216], [8.71, 6.118, 23.319], [1.472, 2.253, 15.515], [1.267, 1.092, 20.312], [9.974, 4.077, 22.578], [0.909, 4.686, 17.318], [7.837, 4.008, 19.248], [7.824, 4.23, 15.447], [4.89, 8.022, 16.201], [3.241, 1.276, 19.248], [5.212, 6.563, 20.52], [0.143, 2.504, 21.291], [5.308, 5.918, 23.828], [9.221, 7.532, 21.177], [5.649, 2.371, 22.017], [8.998, 5.732, 16.18], [3.621, 9.509, 23.787], [6.612, 9.486, 16.32], [10.387, 6.009, 22.029], [7.647, 7.696, 22.613], [3.517, 10.247, 20.76], [9.713, 8.286, 18.305], [5.418, 10.338, 15.022], [6.692, 4.919, 24.802], [6.272, 5.56, 15.738], [0.412, 7.618, 23.083], [5.54, 9.96, 23.768], [2.857, 8.502, 19.71], [1.733, 6.728, 18.808], [7.454, 2.784, 22.869], [6.336, 6.054, 22.133], [4.479, 7.568, 18.918], [7.903, 9.044, 14.957], [2.032, 2.581, 22.704], [9.12, 5.726, 19.171], [2.784, 0.652, 22.531], [6.106, 7.988, 23.939], [2.278, 2.722, 18.262], [8.116, 7.508, 19.326], [1.024, 8.758, 20.438], [6.426, 0.373, 22.151], [4.666, 4.204, 22.805], [6.746, 8.099, 20.746], [3.554, 6.649, 24.331], [2.898, 4.11, 21.81], [4.782, 1.638, 17.756], [0.194, 10.002, 18.942], [8.589, 9.375, 23.23], [9.933, 0.909, 22.674], [7.001, 7.996, 17.713], [8.945, 2.505, 24.908], [0.006, 0.731, 17.42], [1.881, 5.744, 22.296], [4.501, 1.395, 23.355], [0.457, 2.673, 17.08], [9.373, 2.844, 19.773], [8.222, 1.033, 23.789], [6.992, 3.404, 17.57], [10.212, 9.434, 21.993], [8.347, 4.16, 24.004], [6.571, 5.829, 19.126], [3.683, 7.62, 21.468], [3.895, 2.339, 20.84], [2.504, 7.776, 23.086], [1.499, 9.708, 22.835], [2.462, 4.824, 18.694], [10.454, 6.471, 17.468], [9.737, 0.601, 14.792], [5.93, 1.099, 12.993], [5.74, 7.516, 13.858], [2.795, 7.552, 16.121], [9.722, 7.225, 14.107], [3.855, 5.221, 17.279], [7.303, 0.685, 19.84], [9.227, 2.592, 13.289], [3.031, 0.159, 15.684], [0.737, 7.552, 16.074], [5.9, 5.583, 11.881], [2.433, 9.993, 18.359], [6.215, 2.595, 15.412], [3.876, 5.063, 20.197], [3.062, 4.039, 14.804]]}, "structure_after_r2SCAN": {"cell_angstrom": [10.5, 10.5, 30.0], "elements": "Si O O Si Si Si Si O O Si Si O Si O O O O O O Si O O Si O O O O Si O Si O Si O O O O O O Si O O O Si O Si O Si Si O Si O Si Si O O Si O O O O O O O Si O Si O O O O O O O O O O Hf O O O O O O Hf Hf O Hf Hf Hf Hf O Hf O O Hf Hf Hf O O O O O O Hf Hf O O O O O O O Hf O O Hf O O O O O Hf O Hf O O O O O O O Hf O Hf O Hf Hf O O O Hf O Hf Hf Ba Ba Ba Ag Ba O Ag O Ba O O O O O Ba", "tags": "111001111100101010001101100110101000101010111000011100101001101101110101111211211211111112111211211121221121112122111221211122121221121121112211111111111111111", "positions_angstrom": [[6.234, 2.072, 16.927], [4.094, 4.49, 10.368], [2.243, 10.424, 11.435], [3.596, 3.694, 6.432], [5.059, 10.08, 8.251], [7.469, 5.107, 11.853], [1.888, 6.23, 12.37], [9.244, 3.01, 16.196], [8.964, 1.169, 11.287], [1.49, 9.416, 12.466], [6.963, 6.134, 8.019], [6.933, 4.547, 8.309], [9.557, 10.216, 10.847], [4.485, 0.013, 5.041], [4.29, 7.182, 10.442], [4.47, 0.942, 7.555], [4.241, 9.117, 12.406], [0.477, 1.61, 7.698], [4.698, 9.013, 7.104], [1.615, 8.083, 6.89], [3.514, 5.903, 12.559], [10.198, 5.782, 9.164], [4.222, 6.594, 6.384], [10.004, 3.739, 10.855], [7.516, 3.882, 10.751], [10.227, 4.294, 7.041], [6.672, 10.283, 8.418], [4.727, 8.682, 10.979], [1.012, 2.063, 11.901], [5.058, 1.201, 6.038], [7.841, 4.899, 13.393], [3.952, 9.093, 5.64], [10.374, 0.058, 9.54], [4.401, 7.62, 5.104], [2.312, 8.982, 5.681], [0.42, 6.954, 6.818], [1.661, 7.818, 12.129], [8.428, 6.353, 7.316], [4.16, 3.146, 9.478], [5.656, 6.439, 7.127], [10.355, 9.612, 12.107], [4.059, 3.789, 7.979], [2.532, 1.532, 11.613], [3.165, 2.061, 10.154], [7.115, 3.252, 9.262], [4.502, 2.638, 5.587], [7.608, 0.792, 7.519], [0.862, 3.185, 7.516], [8.03, 2.126, 8.39], [7.59, 7.786, 10.569], [1.488, 9.74, 14.013], [0.532, 4.667, 10.024], [9.959, 5.845, 7.557], [2.048, 3.235, 6.415], [8.611, 8.99, 10.364], [10.395, 0.1, 7.952], [6.942, 7.139, 9.258], [1.39, 3.783, 8.942], [3.802, 5.15, 5.783], [4.517, 9.68, 9.705], [3.522, 1.961, 12.8], [8.996, 0.065, 7.09], [1.189, 5.62, 13.636], [4.432, 5.772, 11.211], [0.916, 9.347, 7.691], [9.928, 2.452, 11.897], [5.687, 2.531, 9.579], [6.362, 8.514, 11.323], [6.688, 1.162, 6.203], [1.526, 5.483, 10.974], [2.917, 7.122, 7.299], [8.226, 6.541, 11.436], [1.392, 4.045, 20.404], [9.317, 10.189, 20.252], [6.649, 3.106, 20.331], [6.839, 0.374, 24.94], [5.543, 6.455, 17.313], [7.204, 0.746, 17.128], [8.769, 6.15, 23.299], [1.449, 2.311, 15.531], [1.323, 1.131, 20.284], [10.033, 4.11, 22.558], [0.972, 4.71, 17.298], [7.895, 4.032, 19.195], [7.878, 4.269, 15.425], [4.941, 8.024, 16.186], [3.296, 1.302, 19.244], [5.276, 6.602, 20.502], [0.201, 2.537, 21.278], [5.366, 5.95, 23.809], [9.281, 7.55, 21.156], [5.696, 2.425, 22.017], [9.055, 5.761, 16.148], [3.679, 9.542, 23.767], [6.616, 9.507, 16.291], [10.438, 6.046, 22.022], [7.705, 7.728, 22.593], [3.565, 10.273, 20.736], [9.786, 8.32, 18.274], [5.385, 10.366, 15.028], [6.751, 4.952, 24.783], [6.325, 5.585, 15.713], [0.471, 7.651, 23.063], [5.599, 9.993, 23.749], [2.914, 8.522, 19.684], [1.793, 6.753, 18.78], [7.513, 2.817, 22.85], [6.384, 6.089, 22.107], [4.536, 7.594, 18.888], [7.867, 9.066, 14.891], [2.091, 2.614, 22.684], [9.178, 5.761, 19.12], [2.843, 0.685, 22.512], [6.164, 8.021, 23.919], [2.34, 2.746, 18.249], [8.183, 7.546, 19.299], [1.087, 8.78, 20.424], [6.484, 0.406, 22.132], [4.725, 4.237, 22.786], [6.81, 8.127, 20.717], [3.612, 6.682, 24.311], [2.953, 4.148, 21.797], [4.842, 1.646, 17.717], [0.255, 10.027, 18.94], [8.647, 9.408, 23.211], [9.991, 0.942, 22.654], [7.06, 8.029, 17.685], [9.004, 2.538, 24.889], [0.064, 0.743, 17.408], [1.94, 5.776, 22.277], [4.559, 1.428, 23.336], [0.476, 2.706, 17.128], [9.456, 2.891, 19.712], [8.281, 1.066, 23.77], [7.007, 3.425, 17.54], [10.276, 9.459, 21.993], [8.405, 4.193, 23.984], [6.625, 5.851, 19.098], [3.74, 7.649, 21.44], [3.96, 2.365, 20.824], [2.562, 7.809, 23.067], [1.558, 9.74, 22.815], [2.527, 4.849, 18.686], [10.524, 6.496, 17.447], [9.731, 0.649, 14.845], [5.934, 1.141, 13.046], [5.727, 7.515, 13.845], [2.861, 7.607, 16.078], [9.735, 7.268, 14.09], [3.914, 5.239, 17.268], [7.374, 0.749, 19.878], [9.272, 2.647, 13.312], [3.01, 0.244, 15.718], [0.814, 7.53, 16.017], [5.903, 5.584, 11.849], [2.491, 10.016, 18.342], [6.267, 2.615, 15.362], [3.938, 5.09, 20.186], [2.999, 4.123, 14.855]]}, "run_times": ["melt and quench of 2 cells with the learned potential PET-MAD, 64 runs (159 atoms): 2,078 to 5,082 s each on 4 vCPUs (AMD EPYC, Intel Xeon).", "r²SCAN relaxation, 126 runs (159 atoms): 127 to 819 s each on 16 vCPUs (AMD EPYC, Intel Xeon).", "HSE06 single point, 4 runs (159 atoms): 568 to 1,014 s each on 16 vCPUs (AMD EPYC, Intel Xeon)."]}